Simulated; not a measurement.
{"formula": "HfPt2Cu", "space_group": "P4/mmm", "property": "relaxed structure and formation energy", "method": {"name": "r²SCAN", "program": "our DFT code", "known_error": "On alloys and other crystals with few anions or none in our tests, it missed measured formation enthalpies by 0.05 eV per atom and volumes by 1.5% on average. Its competing phases and elements may have used any of our builds. Put on one zero, their energies agreed within 0.13 meV per atom in nine of ten, but about one magnetic run in fifty ended in another state."}, "notes": ["A learned potential took the relaxation's first steps, and DFT finished it. No distortion of lower symmetry was looked for, except any that an order of spins or orbitals brings, so the crystal may be unstable against one.", "The values with spin–orbit coupling rest on a further run, with no atom moved. All the others leave it out. In our tests on six compounds, our DFT code and VASP differed by 0.01 eV per atom on average in the coupling's effect on the formation energy.", "The hull is built from a list of measured and predicted phases of these elements, in the same method. Most of those were relaxed by a learned potential and then loosely by DFT, which in a few left the potential's cell as it was.", "In our tests the cohesive energies of 22 transition metals missed by 0.4 eV per atom on average, and a compound carries its elements' errors in proportion.", "The states at the Fermi level are averaged over about 0.1 eV.", "The formation energy is relative to hcp Hf, fcc Pt and fcc Cu."], "values": {"formation_energy_eV_per_atom": -0.886, "energy_above_hull_meV_per_atom": 37, "cohesive_energy_eV_per_atom": 6.29, "band_gap_eV": 0.0, "states_at_fermi_level_per_eV_per_atom": 0.23, "unenhanced_sommerfeld_coefficient_mJ_per_K2_per_mol_of_atoms": 0.55, "density_g_per_cm3": 16.64, "volume_Å3_per_atom": 15.77, "magnetic_order": "none", "formation_energy_with_spin_orbit_eV_per_atom": -0.868, "band_gap_with_spin_orbit_eV": 0.0, "states_at_fermi_level_with_spin_orbit_per_eV_per_atom": 0.23, "dimensions_of_bonding": 3, "is_polar": false, "nearest_neighbours_Å": {"Pt–Pt": 2.66, "Pt–Cu": 2.72, "Hf–Pt": 2.79}, "neighbours": {"Hf": "8 Pt at 2.79 Å, 2 Cu at 2.79 Å and 4 Hf at 3.36 Å", "Pt": "2 Pt at 2.66 and 2.92 Å, 4 Cu at 2.72 Å and 4 Hf at 2.79 Å", "Cu": "8 Pt at 2.72 Å and 2 Hf at 2.79 Å"}, "shortest_distances_of_other_pairs_Å": {"Cu–Cu": 3.36}, "lowest_mixture_of_other_formulas": [{"formula": "HfPt3", "space_group": "P6_3/mmc", "share_of_atoms": 0.432, "formation_energy_eV_per_atom": -1.15, "structure_is_from": "the Materials Project"}, {"formula": "HfPtCu4", "space_group": "F-43m", "share_of_atoms": 0.375, "formation_energy_eV_per_atom": -0.426, "structure_is_from": "Alexandria"}, {"formula": "Hf7Pt10", "space_group": "Cmce", "share_of_atoms": 0.193, "formation_energy_eV_per_atom": -1.201, "structure_is_by_analogy": true}], "energy_above_that_mixture_meV_per_atom": 2}, "structure": {"cell": {"a": 3.362, "c": 5.583}, "sites": [["Hf", "1a", 0, 0, 0], ["Pt", "2h", 0.5, 0.5, 0.2615], ["Cu", "1b", 0, 0, 0.5]], "relaxed_in": "r²SCAN", "before_relaxation": {"source": "a calculated one from the Alexandria database", "space_group": "P4/mmm", "cell": {"a": 3.39, "c": 5.612}, "sites": [["Hf", "1a", 0, 0, 0], ["Pt", "2h", 0.5, 0.5, 0.2596], ["Cu", "1b", 0, 0, 0.5]]}}, "notes_on_the_results": {"notes": ["The crystal lies 37 meV per atom above another structure of this formula, one from OQMD in space group I4/mmm. That structure has a formation energy of −0.923 eV per atom and 15.4 Å³ per atom, and is listed with 4 atoms in its primitive cell. On its own mesh of k-points, that structure's gap is zero in r²SCAN.", "No lower state came from starting with parallel spins."]}, "run_times": {"relaxation_and_ground_state": ["The learned potential PET-MAD, first guess at the structure, which DFT may not use (4 atoms): 16 s on 4 vCPUs (Intel Xeon).", "Our DFT code, r²SCAN single point, 4 runs (4 atoms): from 7 s (512 k-points, light settings) to 12 s (512 k-points, spin-polarised, light settings) on 4 vCPUs (Intel Xeon), summing to 40 s.", "Our DFT code, r²SCAN relaxation (4 atoms, 576 k-points, 5 steps): 17 s on 4 vCPUs (Intel Xeon).", "Our DFT code, r²SCAN relaxation (4 atoms, 3,136 k-points, 5 steps): 22 s on 16 vCPUs (Intel Xeon).", "Our DFT code, r²SCAN single point with band energies (4 atoms, 640 k-points, bands at 292 k-points): 26 s on 4 vCPUs (Intel Xeon).", "Our DFT code, r²SCAN single point with density of states (4 atoms, 2,744 k-points): 31 s on 4 vCPUs (Intel Xeon).", "Our DFT code, r²SCAN+SOC single point with density of states (4 atoms, 2,744 k-points): 29 s on 16 vCPUs (Intel Xeon).", "Together these used 22 vCPU-minutes."]}}